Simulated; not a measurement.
{"formula": "Cs2IrI2Br4", "space_group": "I4/mmm", "property": "Mössbauer parameters", "of": {"nucleus": "193Ir"}, "method": {"name": "r²SCAN+rVV10", "program": "our DFT code", "known_error": "These runs use our DFT code's usual PAW data, as the ground state did."}, "notes": ["The hyperfine field rests on the calculated magnetic order, leaves out its orbital and dipolar parts, which can be as large, and isn't given as a value. It has hardly been tested at this nucleus, and may be several times off.", "Spin–orbit coupling is left out, which can move the gradients at and beside Ir and I. In our tests it moved some heavy elements' by next to nothing, and Bi's in Bi₂Se₃ by over half.", "The gradients are those of the magnetic state, whose order, uneven filling of the orbitals or slight distortion can give a site a gradient or an asymmetry that the structure's symmetry forbids.", "The gradient at Ir depends on how its open d shell is filled, which spin–orbit coupling, left out here, can change. In our tests on four salts of Fe with nearly degenerate d orbitals, the splittings were mostly 1.6 to 3 times too large.", "The remaining notes are on the crystal's structure and ground state.", "Without a U, r²SCAN+rVV10 can turn an insulating oxide or halide with moments into a metal.", "The magnetic orders were compared without spin–orbit coupling, which is strong on Ir, and can change which is lowest.", "r²SCAN+rVV10 can give a metal moments that are too large, or that the real one lacks, and can choose the wrong order."], "caution": "The crystal's structure or ground state is in some doubt; see the notes after the results.", "values": {"sites": {"Ir": {"isomer_shift_mm_per_s": -1.31, "quadrupole_splitting_mm_per_s": 2.14, "Vzz_1e21_V_per_m2": 13.9, "asymmetry": 0, "Vzz_axis": "along c (towards a neighbouring I)", "contact_hyperfine_field_T": null}}}, "structure": {"cell": {"a": 7.958, "c": 9.858}, "sites": [["Cs", "4d", 0, 0.5, 0.25], ["Ir", "2a", 0, 0, 0], ["I", "4e", 0, 0, 0.2697], ["Br", "8h", 0.2224, 0.2224, 0]], "relaxed_in": "r²SCAN+rVV10", "starting_structure": "a calculated one from the Alexandria database"}, "ground_state": {"method": "r²SCAN+rVV10", "program": "our DFT code", "energy_above_hull_meV_per_atom": 21, "magnetic_order": "ferromagnetic"}, "repeats": [{"of": "a Mössbauer calculation", "report": ["Where the record gives no value, any figure that this repeat has for it isn't a value either.", "Mössbauer parameters of ¹⁹³Ir, by VASP in r²SCAN+rVV10, for the crystal at rest. Every atom is held where it was in our DFT code's calculation of the quadrupole splitting.", "Ir: quadrupole splitting +1.70 mm/s, from Vzz = +11.0 along c (towards a neighbouring I) and η = 0.", "Vzz is in 10²¹ V/m², and the splitting is for Q = +751 mb.", "Spin–orbit coupling is left out, which can move the gradients at and beside Ir and I.", "By ABINIT in r²SCAN, with every atom held where it was in our DFT code's calculation, the isomer shift of ¹⁹³Ir is −1.35 mm/s at Ir. ABINIT freezes the core electrons, so it has a straight-line calibration of its own, which misses 7 measured sites by 0.18 mm/s on average.", "ABINIT's shift is for our DFT code's structure, and comes from a line of its own, fitted to nearly the same measured crystals. It leaves out the dispersion correction. The number of sites follows from the structure, which the repeat holds, so it isn't checked.", "In our repeats of about 150 crystals, VASP's gradients of over 10²¹ V/m² at Os to Hg differed in size from those of our DFT code by a median 19%, and were the larger four times in five."]}], "notes_on_the_results": {"notes": ["The parameters are for atoms at rest. Velocities are for the γ ray of 73 keV. The splitting has the sign of eQVzz, for the ground level's tabulated quadrupole moment Q of +751 mb (Stone, IAEA, INDC(NDS)-0833, 2021).", "At Ir the calculation gives a contact hyperfine field of −9.8 T, counted as positive along the crystal's net spin moment.", "By Löwdin's projections in our DFT code, Ir's d orbitals hold 7.68 electrons, and dxy + dx²−y² − (dxz + dyz)/2 − dz² is +0.12, with z along the axis of Vzz. These counts move charge from anions to cations, so they compare only between sites with like neighbours, and to about 0.03 electron. A positive imbalance makes Vzz more positive, but uneven p orbitals, which aren't counted, often outweigh it.", "The isomer shift is against Ir metal, from the density at the nucleus by a straight line that is fitted to the measured shifts of 7 sites. So few sites make the known error itself unsure, and five of them are complex ions, which we calculated in salts of our own choice.", "The remaining notes are on the crystal's structure and ground state.", "The Ir ions lie on a symmetry axis and, by a rough count from the net moment, may have their d level partly filled. Uniform strains that split it led to no clearly lower state, but no run started from a Jahn–Teller distortion that alternates from ion to ion. So r²SCAN+rVV10 could have missed a gap that needs such a distortion, or an order of the orbitals or charges.", "We don't give the band gap with spin–orbit coupling, which is in doubt."]}, "run_times": {"this_property": ["Our DFT code, r²SCAN+rVV10 single point with electric field gradients (9 atoms, 11×11×11 k-mesh, spin-polarised): 75 s on 16 vCPUs (Intel Xeon).", "Our DFT code, r²SCAN+rVV10 single point with electric field gradients on a coarser k-mesh as a check (9 atoms, 9×9×9 k-mesh, spin-polarised): 2.9 min on 4 vCPUs (Intel Xeon).", "Our DFT code, r²SCAN+rVV10 single point (9 atoms, 8×8×8 k-mesh, spin-polarised): 34 s on 16 vCPUs (Intel Xeon).", "Together these used 41 vCPU-minutes."]}}